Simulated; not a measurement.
{"formula": "FrRbSnO3", "space_group": "C2/c", "property": "Mössbauer parameters", "of": {"nucleus": "119Sn"}, "method": {"name": "r²SCAN", "program": "dft", "known_error": "In our tests its isomer shifts missed 27 measured ones by 0.12 mm/s on average, and its splittings were typically a quarter off, and too large for tin(II)."}, "notes": ["The parameters are for atoms at rest. Velocities are for the γ ray of 23.87 keV. The splitting has the sign of eQVzz, for the excited level's tabulated quadrupole moment Q of −132 mb (Stone, IAEA, INDC(NDS)-0833, 2021).", "The isomer shift is against CaSnO₃ or SnO₂, from the density at the nucleus by a straight line that is fitted to the measured shifts of 27 sites. How well it ranks similar crystals hasn't been tested.", "Spin–orbit coupling is left out, which can move the gradients at and beside Sn. In our tests it moved some heavy elements' by next to nothing, and Bi's in Bi₂Se₃ by over half.", "Where the asymmetry is near 1, the signs and Vzz's axis say little.", "The remaining notes are on the crystal's structure and ground state.", "Nearly all the compounds of Fr from which the hull is built are copies of like elements' compounds, so a missing competing phase is likelier than usual.", "The gap of an oxide of Zn, Cd, In or tetravalent Sn in r²SCAN is often half the real one."], "structure": {"cell": {"a": 6.684, "b": 13.054, "c": 5.913, "beta": 98.31}, "sites": [["Fr", "4e", 0, 0.2515, 0.25], ["Rb", "4e", 0, 0.5884, 0.25], ["Sn", "4e", 0, 0.9517, 0.25], ["O", "4e", 0, 0.8026, 0.25], ["O", "8f", 0.1913, 0.027, 0.4944]], "relaxed_in": "r²SCAN", "starting_structure": "a guess, made by putting other elements into another crystal's structure, with its cell estimated from like compounds, by learned potentials and a fit to DFT's volumes"}, "values": {"sites": {"Sn": {"isomer_shift_mm_per_s": 0.49, "quadrupole_splitting_mm_per_s": -0.97, "Vzz_1e21_V_per_m2": 10.3, "asymmetry": 0.95, "Vzz_axis": "at 90° to its shortest bond (to O)"}}}, "ground_state": {"method": "r²SCAN", "program": "dft", "energy_above_hull_meV_per_atom": 2, "magnetic_order": "none"}, "notes_on_the_results": {"notes": ["By Löwdin's projections, Sn's valence shell holds 0.90 s and 1.58 p electrons, of which the p orbital along the axis of Vzz holds 0.52 electrons, and the two across it 0.53 each on average. These counts move charge from anions to cations, so they compare only between sites with like neighbours, and to about 0.03 electron. In our tests an imbalance of under 0.2 electron followed the gradient poorly. In a few test crystals an s electron was worth about +3.6 mm/s of shift, and a p electron −0.4."]}, "run_times": {"this_property": ["r²SCAN single point with electric field gradients (12 atoms, 160 k-points): 36 s on 4 vCPUs (Intel Xeon).", "r²SCAN single point (12 atoms, 160 k-points): 44 s on 4 vCPUs (Intel Xeon).", "Together these used 5.3 vCPU-minutes."]}}